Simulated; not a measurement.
{"formula": "(NH4)2C4O4", "space_group": "P2_1/c", "property": "relaxed structure and formation energy", "method": {"name": "r²SCAN+rVV10", "program": "dft", "known_error": "On molecular and organic crystals with hydrogen in our tests, none with a Hubbard U, it put 14 formation energies 0.1 eV per atom below their measured enthalpies, and made volumes 5% too small, on average. Its competing phases and elements may have used any of our builds. Put on one zero, their energies agreed within 0.13 meV per atom in nine of ten, but about one magnetic run in fifty ended in another state."}, "notes": ["A learned potential took the relaxation's first steps, and DFT finished it. No distortion of lower symmetry was looked for, except any that an order of spins or orbitals brings, so the crystal may be unstable against one.", "The hull is built from a list of measured and predicted phases of these elements, in the same method. Most of those were relaxed by a learned potential and then loosely by DFT, which in a few left the potential's cell as it was.", "The formation energy leaves out zero-point energy, which matters with so much hydrogen, and in our tests those of compounds rich in N–H bonds lay 0.06 to 0.19 eV per atom below their measured enthalpies.", "The cohesive energy is relative to free atoms, and not to free molecules.", "A label such as C1 counts that element's sites, in the structure's order.", "The formation energy is relative to graphite, H₂ molecules, O₂ molecules and N₂ molecules.", "In a crystal of molecules, the gap in r²SCAN+rVV10 was typically 35 to 45% narrower than by G₀W₀ in our tests."], "values": {"formation_energy_eV_per_atom": -0.599, "energy_above_hull_meV_per_atom": 160, "cohesive_energy_eV_per_atom": 4.52, "band_gap_eV": 3.19, "gap_is_direct": false, "least_direct_gap_eV": 3.22, "density_g_per_cm3": 1.63, "volume_Å3_per_atom": 8.37, "magnetic_order": "none", "dimensions_of_bonding": 0, "is_polar": false, "nearest_neighbours_Å": {"H–N": 1.03, "C–O": 1.25}, "neighbours": {"C1 and C2": "1 O at 1.25 Å and 2 C at 1.47 Å", "H1, H2, H3 and H4": "1 N at 1.03 to 1.04 Å, facing 1 O at 1.77 to 1.84 Å (N–H···O 159 to 167°)", "O1 and O2": "1 C at 1.25 Å", "N": "4 H (3 at 1.03 and 1 at 1.04 Å)"}, "lowest_mixture_of_other_formulas": [{"formula": "NH4HCO3", "space_group": "Pccn", "share_of_atoms": 0.556, "formation_energy_eV_per_atom": -0.965, "structure_is_from": "the Materials Project"}, {"formula": "NH4CH2O2N", "space_group": "Ibam", "share_of_atoms": 0.306, "formation_energy_eV_per_atom": -0.731, "structure_is_from": "the Materials Project"}, {"formula": "C", "share_of_atoms": 0.139}], "energy_above_that_mixture_meV_per_atom": 160}, "structure": {"cell": {"a": 3.546, "b": 7.256, "c": 11.83, "beta": 98.2}, "sites": [["C", "4e", 0.0353, 0.1364, 0.477], ["C", "4e", 0.0555, 0.5425, 0.9202], ["H", "4e", 0.3022, 0.0875, 0.0848], ["H", "4e", 0.336, 0.6729, 0.3243], ["H", "4e", 0.3371, 0.0515, 0.865], ["H", "4e", 0.3586, 0.0177, 0.2235], ["O", "4e", 0.0782, 0.198, 0.9524], ["O", "4e", 0.1216, 0.5976, 0.8245], ["N", "4e", 0.4976, 0.057, 0.1559]], "relaxed_in": "r²SCAN+rVV10", "before_relaxation": {"source": "a calculated one from the Materials Cloud three-dimensional crystals database, as copied in the data set Massive Atomic Diversity", "space_group": "P2_1/c", "cell": {"a": 3.805, "b": 7.213, "c": 11.887, "beta": 95.04}, "sites": [["C", "4e", 0.0562, 0.1368, 0.4803], ["C", "4e", 0.075, 0.5424, 0.9219], ["H", "4e", 0.3096, 0.0883, 0.0868], ["H", "4e", 0.3491, 0.6726, 0.3287], ["H", "4e", 0.3499, 0.0549, 0.8726], ["H", "4e", 0.3672, 0.0121, 0.2254], ["O", "4e", 0.123, 0.1966, 0.9604], ["O", "4e", 0.1643, 0.599, 0.8283], ["N", "4e", 0.495, 0.0541, 0.1544]]}}, "notes_on_the_results": {"notes": ["The strongest bonds, judged by their lengths, form separate C₄O₄ and NH₄ groups, and the shortest contact between those is H–O at 1.77 Å. Between atoms other than H it is O–N at 2.79 Å.", "Another structure of this formula, a measured one (COD 1528892) in space group C2/m, made of separate C₄O₄ and NH₄ groups whose atoms are bonded differently, lies 21 meV per atom above the crystal.", "No moments survive from a start with parallel spins.", "The band gap is indirect, from Γ to the zone-boundary point k = (0.5, 0.5, −0.5). The least direct gap lies at the zone-boundary point k = (0.5, 0.5, 0). Here k is in the reciprocal axes of the conventional cell."]}, "run_times": {"relaxation_and_ground_state": ["The learned potential PET-MAD, first guess at the structure, which DFT may not use (36 atoms): 30 s on 4 vCPUs (Intel Xeon).", "r²SCAN+rVV10 single point (36 atoms, 36 k-points, spin-polarised): 5 s on 16 vCPUs (Intel Xeon).", "r²SCAN+rVV10 relaxation, 2 runs (36 atoms): 12 s (36 k-points, 10 steps) and 14 s (144 k-points, 2 steps) on 16 vCPUs (Intel Xeon).", "r²SCAN+rVV10 single point with band energies, 3 runs (36 atoms, 36 k-points): from 5 s (bands at 8 k-points) to 13 s (bands at 99 k-points) on 16 vCPUs (Intel Xeon), summing to 29 s.", "Together these used 18 vCPU-minutes."]}}